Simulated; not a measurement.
{"material": "PbSnO₃/BiScO₃ on PbSnO₃(001)", "family": "junctions of perovskite oxides", "design": {"substrate": "PbSnO3", "face": "001", "first": "PbSnO3", "second": "BiScO3"}, "junction": "PbSnO₃/BiScO₃ on PbSnO₃(001)", "structure": "perovskite", "substrate": "PbSnO₃", "face": "(001)", "method": {"program": "dft", "version": "0.2.0 for most permittivities and relaxations of superlattices", "settings": "PAW at 520 eV. Each layer is relaxed in r²SCAN as a strained bulk crystal. Its band edges are those of a dielectric-dependent hybrid, which is PBE0 with its share of exact exchange set once to the inverse of the layer's electronic permittivity in r²SCAN. r²SCAN adds the shifts from a finer k-mesh and from spin–orbit coupling. The potentials at the atoms of an r²SCAN superlattice line up the two layers, whose middles are held while the interfaces relax, and the barriers are the mean of its two interfaces'."}, "check_against_measurements": {"summary": "The barrier for holes was compared with five measured junctions (Schafranek et al., 2011; Treske et al., 2015; Baniecki et al., 2017; Kim et al., 2019; Hoffmann et al., 2026), which are too few for a verdict. Two of the five are photoemission values that their authors think 0.3 and 0.4 eV too small, and two more junctions were left out since laboratories disagree. Its mean error was 0.58 eV in a value, more than the measured values' mean size of 0.34 eV, and 0.43 eV in a change between two junctions, which beats predicting no change (0.73 eV) only through one of the five. Two barriers calculated as 1.1 eV were measured as 0.16 and 0.30 eV, and one calculated as −0.54 eV as 0.15 eV. HSE06, which hadn't been chosen beforehand, did better on the same five, with 0.37 eV in a value and 0.16 eV in a change. The barrier for electrons did worse than predicting no change, with a mean error of 1.2 eV on six junctions, whose values were derived from valence offsets and gaps, or from tunnelling fits that their authors call underestimates (Kim et al., 2017 and 2019; Cho et al., 2021). Alloys and the gaps are unchecked.", "properties": {"barrier for holes": {"bar": "missed, with too few cases, an error in a change of 0.43 eV, against a bar of 0.35 and 0.73 for predicting no change, and an error in a value of 0.58 eV, against a bar of 0.17", "least_change_taken_as_resolved": "0.75 eV"}}, "failed": {"barrier for electrons": "an error in a change of 0.83 eV, against a bar of 0.13 and 0.27 for predicting no change"}}, "warnings": "An alloy is one small ordered cell, the interfaces are undoped, and the atoms don't vibrate. Whether a layer could be grown, or would relax its strain, separate or take another structure, is untested. Each bulk layer keeps a centre of inversion, so a ferroelectric is calculated unpolarised. The superlattice's free planes can polarise. In five junctions with a titanate, barring their moves in the plane changed the r²SCAN line-up by up to 0.05 eV. Relaxed in the DFT code's r²SCAN, eleven alloys' lattice constants lay from 0.1% below to 0.8% above the interpolated ones, so an alloy's strains can be out by that much. Two B cations in equal amounts are in rock-salt order, whose gap may be far from a random alloy's. The layers share an AO plane at one interface and a BO₂ plane at the other, and the barriers are the mean of the two. Those planes leave no charge even where the cations' valences differ, so any electron gas is left out.", "definitions": "The barrier for electrons is the second layer's conduction edge less the first's, and that for holes is the first's valence edge less the second's. Of the four methods, the last is the result, and the only one that the check against measurements speaks of. The substrate only sets the lattice in the plane. Strain is positive under tension, against a lattice that in an alloy is interpolated linearly between calculated ones.", "barriers_from_the_first_layer_into_the_second_eV": {"r²SCAN": {"electrons": 1.025, "holes": -0.004}, "HSE06": {"electrons": 1.077, "holes": -0.115}, "dielectric-dependent hybrid": {"electrons": 1.051, "holes": -0.129}, "that hybrid with spin–orbit coupling": {"electrons": 0.56, "holes": -0.112}}, "calculated_alignment": "staggered (type II)", "layers": [{"material": "PbSnO₃", "is_an_ordered_model_of_an_alloy": false, "strains_along_the_cell_vectors_in_the_plane_percent": [0.0, 0.0], "principal_strains_in_the_plane_percent": [0.0, 0.0], "strain_along_the_growth_percent": -0.24, "mean_bonds_A": {"Sn–O": 2.066}, "mean_B_O_B_angles_degrees": {"in the plane": 160.4, "across the plane": 159.3}, "electronic_permittivity_r2scan": 5.58, "share_of_exact_exchange": 0.179, "orbitals_of_the_edges_r2scan": {"valence": {"O 2p": 0.794, "Pb 6s": 0.194, "Pb 6p": 0.005}, "conduction": {"O 2s": 0.125, "O 2p": 0.263, "Sn 5s": 0.56, "Pb 6s": 0.045, "Pb 6p": 0.006}}, "gap_eV": {"r²SCAN": 2.191, "HSE06": 2.878, "dielectric-dependent hybrid": 3.022, "that hybrid with spin–orbit coupling": 3.003}, "structure_before_relaxing_A": {"symbols": ["O", "O", "O", "O", "O", "O", "O", "O", "O", "O", "O", "O", "Sn", "Sn", "Sn", "Sn", "Pb", "Pb", "Pb", "Pb"], "cell": [[5.759, 0.0, 0.0], [0.0, 5.759, 0.0], [0.0, 0.0, 8.144]], "positions": [[1.295775, 1.583725, -0.203611], [4.175275, 1.295775, 0.203611], [1.583725, 4.463225, -0.203611], [4.463225, 4.175275, 0.203611], [0.287934, 0.0, 2.036], [2.591566, 2.8795, 2.036], [1.295775, 1.583725, 4.275611], [4.175275, 1.295775, 3.868389], [1.583725, 4.463225, 4.275611], [4.463225, 4.175275, 3.868389], [-0.287934, 0.0, 6.108], [3.167434, 2.8795, 6.108], [0.0, 0.0, 0.0], [2.8795, 2.8795, 0.0], [0.0, 0.0, 4.072], [2.8795, 2.8795, 4.072], [2.8795, 0.0, 2.036], [0.0, 2.8795, 2.036], [2.8795, 0.0, 6.108], [0.0, 2.8795, 6.108]]}, "structure_after_relaxing_A": {"symbols": ["O", "O", "O", "O", "O", "O", "O", "O", "O", "O", "O", "O", "Sn", "Sn", "Sn", "Sn", "Pb", "Pb", "Pb", "Pb"], "cell": [[5.759, 0.0, 0.0], [0.0, 5.759, 0.0], [0.0, 0.0, 8.124748]], "positions": [[1.300225, 1.57681, 7.831419], [4.179725, 1.30269, 0.293329], [1.579275, 4.45631, 7.831419], [4.458775, 4.18219, 0.293329], [0.369822, 0.029134, 2.031187], [2.509678, 2.908634, 2.031187], [1.300225, 1.57681, 4.355703], [4.179725, 1.30269, 3.769045], [1.579275, 4.45631, 4.355703], [4.458775, 4.18219, 3.769045], [5.389178, -0.029134, 6.093561], [3.249322, 2.850366, 6.093561], [0.0, -0.0, 0.0], [2.8795, 2.8795, 0.0], [0.0, -0.0, 4.062374], [2.8795, 2.8795, 4.062374], [2.92934, -0.06949, 2.031187], [-0.04984, 2.81001, 2.031187], [2.82966, 0.06949, 6.093561], [0.04984, 2.94899, 6.093561]]}}, {"material": "BiScO₃", "is_an_ordered_model_of_an_alloy": false, "strains_along_the_cell_vectors_in_the_plane_percent": [1.09, 1.09], "principal_strains_in_the_plane_percent": [1.09, 1.09], "strain_along_the_growth_percent": -1.09, "mean_bonds_A": {"Sc–O": 2.131}, "mean_B_O_B_angles_degrees": {"in the plane": 143.9, "across the plane": 141.5}, "electronic_permittivity_r2scan": 6.05, "share_of_exact_exchange": 0.165, "orbitals_of_the_edges_r2scan": {"valence": {"O 2p": 0.795, "Sc 4s": 0.006, "Sc 3d": 0.018, "Bi 6s": 0.152, "Bi 6p": 0.024}, "conduction": {"O 2s": 0.136, "O 2p": 0.125, "Sc 3s": 0.005, "Sc 4s": 0.016, "Sc 3d": 0.189, "Bi 6p": 0.529}}, "gap_eV": {"r²SCAN": 3.212, "HSE06": 3.841, "dielectric-dependent hybrid": 3.944, "that hybrid with spin–orbit coupling": 3.45}, "structure_before_relaxing_A": {"symbols": ["O", "O", "O", "O", "O", "O", "O", "O", "O", "O", "O", "O", "Sc", "Sc", "Sc", "Sc", "Bi", "Bi", "Bi", "Bi"], "cell": [[5.759, 0.0, 0.0], [0.0, 5.759, 0.0], [0.0, 0.0, 8.004844]], "positions": [[1.295775, 1.583725, -0.200115], [4.175275, 1.295775, 0.200115], [1.583725, 4.463225, -0.200115], [4.463225, 4.175275, 0.200115], [0.287958, 0.0, 2.001211], [2.591542, 2.8795, 2.001211], [1.295775, 1.583725, 4.202537], [4.175275, 1.295775, 3.802306], [1.583725, 4.463225, 4.202537], [4.463225, 4.175275, 3.802306], [-0.287958, 0.0, 6.003633], [3.167458, 2.8795, 6.003633], [0.0, 0.0, 0.0], [2.8795, 2.8795, 0.0], [0.0, 0.0, 4.002422], [2.8795, 2.8795, 4.002422], [2.8795, 0.0, 2.001211], [0.0, 2.8795, 2.001211], [2.8795, 0.0, 6.003633], [0.0, 2.8795, 6.003633]]}, "structure_after_relaxing_A": {"symbols": ["O", "O", "O", "O", "O", "O", "O", "O", "O", "O", "O", "O", "Sc", "Sc", "Sc", "Sc", "Bi", "Bi", "Bi", "Bi"], "cell": [[5.759, 0.0, 0.0], [0.0, 5.759, 0.0], [0.0, 0.0, 7.969399]], "positions": [[1.077995, 1.775917, 7.525116], [3.957495, 1.103583, 0.444283], [1.801505, 4.655417, 7.525116], [4.681005, 3.983083, 0.444283], [0.671385, 0.184828, 1.99235], [2.208115, 3.064328, 1.99235], [1.077995, 1.775917, 4.428982], [3.957495, 1.103583, 3.540417], [1.801505, 4.655417, 4.428982], [4.681005, 3.983083, 3.540417], [5.087615, -0.184828, 5.977049], [3.550885, 2.694672, 5.977049], [-0.0, 0.0, -0.0], [2.8795, 2.8795, -0.0], [0.0, 0.0, 3.984699], [2.8795, 2.8795, 3.984699], [2.917303, -0.197484, 1.99235], [-0.037803, 2.682016, 1.99235], [2.841697, 0.197484, 5.977049], [0.037803, 3.076984, 5.977049]]}}], "superlattice": {"thicknesses_A": {"BiScO₃": 21.9, "PbSnO₃": 26.4}, "atoms_held": [1, 3, 6, 8, 11, 14, 17, 20, 23, 26, 29, 31, 34, 36, 39, 42, 45, 48, 51, 53, 56, 59, 63, 66, 70, 73, 76, 79, 82, 85, 89, 92, 95, 98, 102, 105, 108, 111, 115, 118], "structure_before_relaxing_A": {"symbols": ["O", "O", "O", "O", "O", "O", "O", "O", "O", "O", "O", "O", "O", "O", "O", "O", "O", "O", "O", "O", "O", "O", "O", "O", "O", "O", "O", "O", "O", "O", "O", "O", "O", "Sc", "Sc", "Sc", "Sc", "Sc", "Sc", "Sc", "Sc", "Sc", "Sc", "Sc", "Bi", "Bi", "Bi", "Bi", "Bi", "Bi", "Bi", "Bi", "Bi", "Bi", "Bi", "O", "O", "O", "O", "O", "O", "O", "O", "O", "O", "O", "O", "O", "O", "O", "O", "O", "O", "O", "O", "O", "O", "O", "O", "O", "O", "O", "O", "O", "O", "O", "O", "O", "O", "O", "O", "O", "O", "O", "Sn", "Sn", "Sn", "Sn", "Sn", "Sn", "Sn", "Sn", "Sn", "Sn", "Sn", "Sn", "Sn", "Pb", "Pb", "Pb", "Pb", "Pb", "Pb", "Pb", "Pb", "Pb", "Pb", "Pb", "Pb", "Pb"], "cell": [[5.759, 0.0, 0.0], [0.0, 5.759, 0.0], [0.0, 0.0, 48.321278]], "positions": [[1.077995, 1.775917, 47.876995], [1.077995, 1.775917, 7.525116], [1.077995, 1.775917, 15.494515], [3.957495, 1.103583, 8.413682], [3.957495, 1.103583, 16.383081], [1.801505, 4.655417, 47.876995], [1.801505, 4.655417, 7.525116], [1.801505, 4.655417, 15.494515], [4.681005, 3.983083, 8.413682], [4.681005, 3.983083, 16.383081], [0.671385, 0.184828, 1.99235], [0.671385, 0.184828, 9.961749], [0.671385, 0.184828, 17.931148], [2.208115, 3.064328, 1.99235], [2.208115, 3.064328, 9.961749], [2.208115, 3.064328, 17.931148], [1.077995, 1.775917, 4.428982], [1.077995, 1.775917, 12.398381], [1.077995, 1.775917, 20.36778], [3.957495, 1.103583, 3.540417], [3.957495, 1.103583, 11.509816], [3.957495, 1.103583, 19.479215], [1.801505, 4.655417, 4.428982], [1.801505, 4.655417, 12.398381], [1.801505, 4.655417, 20.36778], [4.681005, 3.983083, 3.540417], [4.681005, 3.983083, 11.509816], [4.681005, 3.983083, 19.479215], [5.087615, 5.574172, 5.977049], [5.087615, 5.574172, 13.946448], [3.550885, 2.694672, 5.977049], [3.550885, 2.694672, 13.946448], [3.550885, 2.694672, 21.915847], [0.0, 0.0, 0.0], [0.0, 0.0, 7.969399], [0.0, 0.0, 15.938798], [2.8795, 2.8795, 7.969399], [2.8795, 2.8795, 15.938798], [0.0, 0.0, 3.984699], [0.0, 0.0, 11.954098], [0.0, 0.0, 19.923497], [2.8795, 2.8795, 3.984699], [2.8795, 2.8795, 11.954098], [2.8795, 2.8795, 19.923497], [2.917303, 5.561516, 1.99235], [2.917303, 5.561516, 9.961749], [2.917303, 5.561516, 17.931148], [5.721197, 2.682016, 1.99235], [5.721197, 2.682016, 9.961749], [5.721197, 2.682016, 17.931148], [2.841697, 0.197484, 5.977049], [2.841697, 0.197484, 13.946448], [0.037803, 3.076984, 5.977049], [0.037803, 3.076984, 13.946448], [0.037803, 3.076984, 21.915847], [1.300225, 1.57681, 23.653705], [1.300225, 1.57681, 31.778453], [1.300225, 1.57681, 39.903201], [4.179725, 1.30269, 24.240363], [4.179725, 1.30269, 32.365111], [4.179725, 1.30269, 40.489859], [4.179725, 1.30269, 0.293329], [1.579275, 4.45631, 23.653705], [1.579275, 4.45631, 31.778453], [1.579275, 4.45631, 39.903201], [4.458775, 4.18219, 24.240363], [4.458775, 4.18219, 32.365111], [4.458775, 4.18219, 40.489859], [4.458775, 4.18219, 0.293329], [0.369822, 0.029134, 25.978221], [0.369822, 0.029134, 34.102969], [0.369822, 0.029134, 42.227717], [2.509678, 2.908634, 25.978221], [2.509678, 2.908634, 34.102969], [2.509678, 2.908634, 42.227717], [1.300225, 1.57681, 28.302737], [1.300225, 1.57681, 36.427485], [1.300225, 1.57681, 44.552233], [4.179725, 1.30269, 27.716079], [4.179725, 1.30269, 35.840827], [4.179725, 1.30269, 43.965575], [1.579275, 4.45631, 28.302737], [1.579275, 4.45631, 36.427485], [1.579275, 4.45631, 44.552233], [4.458775, 4.18219, 27.716079], [4.458775, 4.18219, 35.840827], [4.458775, 4.18219, 43.965575], [5.389178, 5.729866, 21.915847], [5.389178, 5.729866, 30.040595], [5.389178, 5.729866, 38.165343], [5.389178, 5.729866, 46.290091], [3.249322, 2.850366, 30.040595], [3.249322, 2.850366, 38.165343], [3.249322, 2.850366, 46.290091], [0.0, 0.0, 23.947034], [0.0, 0.0, 32.071782], [0.0, 0.0, 40.19653], [2.8795, 2.8795, 23.947034], [2.8795, 2.8795, 32.071782], [2.8795, 2.8795, 40.19653], [2.8795, 2.8795, 0.0], [0.0, 0.0, 28.009408], [0.0, 0.0, 36.134156], [0.0, 0.0, 44.258904], [2.8795, 2.8795, 28.009408], [2.8795, 2.8795, 36.134156], [2.8795, 2.8795, 44.258904], [2.92934, 5.68951, 25.978221], [2.92934, 5.68951, 34.102969], [2.92934, 5.68951, 42.227717], [5.70916, 2.81001, 25.978221], [5.70916, 2.81001, 34.102969], [5.70916, 2.81001, 42.227717], [2.82966, 0.06949, 21.915847], [2.82966, 0.06949, 30.040595], [2.82966, 0.06949, 38.165343], [2.82966, 0.06949, 46.290091], [0.04984, 2.94899, 30.040595], [0.04984, 2.94899, 38.165343], [0.04984, 2.94899, 46.290091]]}, "structure_after_relaxing_A": {"symbols": ["O", "O", "O", "O", "O", "O", "O", "O", "O", "O", "O", "O", "O", "O", "O", "O", "O", "O", "O", "O", "O", "O", "O", "O", "O", "O", "O", "O", "O", "O", "O", "O", "O", "Sc", "Sc", "Sc", "Sc", "Sc", "Sc", "Sc", "Sc", "Sc", "Sc", "Sc", "Bi", "Bi", "Bi", "Bi", "Bi", "Bi", "Bi", "Bi", "Bi", "Bi", "Bi", "O", "O", "O", "O", "O", "O", "O", "O", "O", "O", "O", "O", "O", "O", "O", "O", "O", "O", "O", "O", "O", "O", "O", "O", "O", "O", "O", "O", "O", "O", "O", "O", "O", "O", "O", "O", "O", "O", "O", "Sn", "Sn", "Sn", "Sn", "Sn", "Sn", "Sn", "Sn", "Sn", "Sn", "Sn", "Sn", "Sn", "Pb", "Pb", "Pb", "Pb", "Pb", "Pb", "Pb", "Pb", "Pb", "Pb", "Pb", "Pb", "Pb"], "cell": [[5.759, 0.0, 0.0], [0.0, 5.759, 0.0], [0.0, 0.0, 48.321278]], "positions": [[1.122357, 1.789196, 48.127158], [1.077995, 1.775917, 7.525116], [1.047672, 1.793917, 15.507885], [3.957495, 1.103583, 8.413682], [3.918886, 1.088564, 16.35764], [1.759179, 4.635819, 48.120337], [1.801505, 4.655417, 7.525116], [1.786921, 4.665416, 15.505935], [4.681005, 3.983083, 8.413682], [4.628027, 4.026918, 16.423919], [0.601497, 0.24394, 2.019304], [0.671385, 0.184828, 9.961749], [0.654528, 0.242713, 17.910321], [2.265039, 3.047329, 2.018008], [2.208115, 3.064328, 9.961749], [2.235527, 3.024796, 17.921218], [1.044541, 1.806932, 4.375457], [1.077995, 1.775917, 12.398381], [1.020767, 1.798456, 20.212816], [3.989262, 1.124692, 3.529835], [3.957495, 1.103583, 11.509816], [3.963233, 1.090963, 19.441374], [1.800726, 4.663036, 4.42443], [1.801505, 4.655417, 12.398381], [1.615219, 4.513068, 20.320598], [4.654766, 3.994929, 3.586741], [4.681005, 3.983083, 11.509816], [4.703209, 3.916966, 19.695372], [5.076083, 5.58467, 5.993843], [5.087615, 5.574172, 13.946448], [3.55, 2.687268, 5.989012], [3.550885, 2.694672, 13.946448], [3.403995, 2.851437, 21.955193], [0.021156, -0.050162, -0.025057], [0.0, 0.0, 7.969399], [-0.019712, -0.010965, 15.926471], [2.8795, 2.8795, 7.969399], [2.893055, 2.896452, 15.940674], [-0.02712, -0.028717, 3.999153], [0.0, 0.0, 11.954098], [0.00102, 0.026132, 19.918614], [2.919858, 2.891722, 4.003375], [2.8795, 2.8795, 11.954098], [2.835757, 2.839868, 19.939071], [2.908734, 5.559342, 1.965702], [2.917303, 5.561516, 9.961749], [2.92157, 5.581574, 17.880232], [5.764718, 2.553443, 2.011691], [5.721197, 2.682016, 9.961749], [5.799077, 2.622807, 17.99492], [2.837998, 0.191908, 5.982804], [2.841697, 0.197484, 13.946448], [0.037681, 3.071778, 5.958957], [0.037803, 3.076984, 13.946448], [-0.014953, 3.23946, 21.731145], [1.311343, 1.566715, 23.582734], [1.300225, 1.57681, 31.778453], [1.313072, 1.576215, 39.903136], [4.191765, 1.304534, 24.30935], [4.179725, 1.30269, 32.365111], [4.224765, 1.360217, 40.496685], [4.019188, 1.231699, 0.455089], [1.564527, 4.426583, 23.595941], [1.579275, 4.45631, 31.778453], [1.567239, 4.457609, 39.899134], [4.450873, 4.195898, 24.299544], [4.458775, 4.18219, 32.365111], [4.417904, 4.236953, 40.493485], [4.495406, 4.10058, 0.443802], [0.390466, -0.044555, 25.988094], [0.369822, 0.029134, 34.102969], [0.367836, 0.09737, 42.222807], [2.503002, 2.887174, 25.979933], [2.509678, 2.908634, 34.102969], [2.512387, 2.990346, 42.216133], [1.333827, 1.542635, 28.328915], [1.300225, 1.57681, 36.427485], [1.332906, 1.576016, 44.524213], [4.197545, 1.309837, 27.719511], [4.179725, 1.30269, 35.840827], [4.263105, 1.409544, 43.938103], [1.554846, 4.423103, 28.327215], [1.579275, 4.45631, 36.427485], [1.572518, 4.461039, 44.530524], [4.442491, 4.19708, 27.714511], [4.458775, 4.18219, 35.840827], [4.376834, 4.278374, 43.953791], [5.350605, 5.559904, 21.963899], [5.389157, 5.709682, 30.043798], [5.389178, 5.729866, 38.165343], [5.450747, 5.906414, 46.270233], [3.253709, 2.834521, 30.042612], [3.249322, 2.850366, 38.165343], [3.210094, 2.998769, 46.303279], [0.001945, 0.029334, 23.973968], [0.0, 0.0, 32.071782], [0.000388, 0.004996, 40.192593], [2.888016, 2.86676, 23.952573], [2.8795, 2.8795, 32.071782], [2.878746, 2.885423, 40.191482], [2.847102, 2.881283, 0.014094], [0.010555, 0.005376, 28.016457], [0.0, 0.0, 36.134156], [-0.001331, -0.005101, 44.248239], [2.877189, 2.876507, 28.011442], [2.8795, 2.8795, 36.134156], [2.881854, 2.876575, 44.242431], [2.961606, 5.709063, 26.004842], [2.92934, 5.68951, 34.102969], [2.93271, 5.629142, 42.217137], [5.694939, 2.88944, 25.9762], [5.70916, 2.81001, 34.102969], [5.696364, 2.75096, 42.211992], [2.790677, 0.069024, 21.956839], [2.830872, 0.082973, 30.042469], [2.82966, 0.06949, 38.165343], [2.844541, -0.119514, 46.245596], [0.054663, 2.965968, 30.042546], [0.04984, 2.94899, 38.165343], [0.039572, 2.728447, 46.244262]]}}, "run_times": ["r²SCAN relaxation of a strained layer in the DFT code, 4 runs (20 atoms): 55 to 80 s each on 16 vCPUs (AMD EPYC, Intel Xeon).", "r²SCAN bands and permittivity of a strained layer in the DFT code, 2 runs (20 atoms): 135 to 157 s each on 16 vCPUs (AMD EPYC, Intel Xeon).", "r²SCAN, HSE06, dielectric-dependent hybrid and spin–orbit levels of a strained layer in the DFT code, 2 runs (20 atoms): 162 to 397 s each on 16 vCPUs (AMD EPYC).", "r²SCAN relaxation of the superlattice (120 atoms): 368 s on 16 vCPUs (Intel Xeon)."]}